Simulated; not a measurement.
{"formula": "Sr3CaO4", "space_group": "Cmmm", "property": "surface energy and band edges", "of": {"face": "(2 2 1)", "terminations": ["Sr2O2, with SrCaO2 at 1.13 Å beneath it as cut", "SrCaO2, with Sr2O2 at 1.13 Å beneath it as cut"]}, "method": {"name": "r²SCAN on a slab, with HSE06 for the band edges that are marked so", "program": "dft", "known_error": "In our tests on ten faces, ionisation energies were on average 0.4 eV off in HSE06 and 0.8 in r²SCAN, and up to 1.1 and 1.7 too low (MgO), and seven faces' affinities 0.3 and 0.4 eV off on average, and up to 0.9 and 1.2; the surface energy is untested."}, "notes": ["The band edges are the crystal's own, and leave out the face's states in the gap, which either side may hold.", "The cut breaks 15.6 Sr–O (2.54 to 2.59 Å) and 5.2 Ca–O (2.48 to 2.49 Å) bonds per nm², for the two new faces together.", "The slab's two sides differ, so its energy and stress are their means, and any pair of numbers is in the order of the terminations.", "The slab is bare and stoichiometric. A learned potential (PET-OMat) chose its cut and starting positions, from which r²SCAN relaxed it, with its middle held. A reconstruction may have been missed.", "The remaining notes are on the crystal's structure and ground state.", "The gap in r²SCAN is typically 20 to 30% too narrow, by our tests."], "caution": "Some of these results are doubtful; see the notes after them.", "values": {"mean_surface_energy_J_per_m2": 1.0, "ionisation_energy_eV": [3.93, 4.07], "electron_affinity_eV": [0.14, 0.28], "ionisation_energy_hse06_eV": [4.56, 4.7], "electron_affinity_hse06_eV": [-0.25, -0.11], "filled_surface_states_above_valence_top_eV": 0.31, "empty_surface_states_below_conduction_bottom_eV": 0.72, "mean_tensile_surface_stress_averaged_over_directions_N_per_m": 0.7, "outer_atoms_move_out_from_slab_middle_A": [{"O": -0.12, "Sr": -0.01}, {"O": -0.19, "Ca": -0.25, "Sr": -0.04}]}, "structure": {"cell": {"a": 7.181, "b": 10.146, "c": 3.587}, "sites": [["Sr", "2a", 0, 0, 0], ["Sr", "4f", 0.25, 0.25, 0.5], ["Ca", "2b", 0.5, 0, 0], ["O", "4h", 0.2589, 0, 0.5], ["O", "4i", 0, 0.2551, 0]], "relaxed_in": "r²SCAN", "starting_structure": "a calculated one from the Alexandria database", "slab": {"atoms": 64, "thickness_A": 18.2, "surface_cell": {"a": 6.21, "b": 9.49, "gamma": 77.4}}}, "ground_state": {"method": "r²SCAN", "program": "dft", "energy_above_hull_meV_per_atom": 27, "magnetic_order": "none"}, "notes_on_the_results": {"notes": ["The lowest of the face's empty states lies only 0.86 eV under the lower of the two vacuum levels. If it's on that side, it may reach well outside the face.", "The remaining notes are on the crystal's structure and ground state.", "Learned potentials relaxed some other structures of this formula and put them higher, and DFT didn't calculate them, so one may still be lower."]}, "run_times": {"this_property": ["The learned potential PET-OMat, first guess at the structure, which DFT may not use (8 atoms): 13 s on 4 vCPUs (AMD EPYC).", "The learned potential PET-OMat, screening and relaxations of candidate slabs, 3 runs (at most 128 atoms): from 20 s (1 face) to 2.0 min (13 faces) on 16 vCPUs, summing to 2.8 min.", "r²SCAN single point, 9 runs: from 8 s (8 atoms, 90 k-points) to 41 s (40 atoms, 4 k-points, cell with vacuum) on 4 vCPUs (AMD EPYC), summing to 3.4 min.", "r²SCAN single point, 5 runs (cell with vacuum): from 12 s (40 atoms, 9 k-points) to 67 s (64 atoms, 12 k-points) on 16 vCPUs (AMD EPYC), summing to 3.2 min.", "r²SCAN relaxation in a fixed cell, 6 runs (cell with vacuum): from 12 s (24 atoms, 15 k-points, 4 steps) to 50 s (64 atoms, 6 k-points, 7 steps) on 16 vCPUs (AMD EPYC), summing to 2.5 min.", "r²SCAN single point with band energies, 3 runs (cell with vacuum): from 29 s (32 atoms, 18 k-points, bands at 28 k-points) to 1.8 min (64 atoms, 12 k-points, bands at 17 k-points) on 16 vCPUs (AMD EPYC), summing to 3.1 min.", "r²SCAN single point with band energies, 2 runs (8 atoms, 54 k-points, bands at 1 k-point): 5 to 6 s each on 4 vCPUs (AMD EPYC).", "HSE06 single point with band energies, 2 runs (8 atoms, 54 k-points, bands at 1 k-point): 8 to 12 s each on 16 vCPUs (AMD EPYC).", "HSE06 single point, 3 runs (cell with vacuum): from 3.4 min (24 atoms, 8 k-points) to 10 min (40 atoms, 4 k-points) on 16 vCPUs (AMD EPYC), summing to 20 min.", "Together these used 8.8 vCPU-hours.", "These runs were for 3 cuts of its faces together."]}}